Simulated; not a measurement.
{"formula": "YPtAuZn", "space_group": "R3m", "property": "relaxed structure and formation energy", "method": {"name": "r²SCAN", "program": "dft", "known_error": "On alloys and other crystals with few anions or none in our tests, it missed measured formation enthalpies by 0.05 eV per atom and volumes by 1.5% on average. Its competing phases and elements may have used any of our builds. Put on one zero, their energies agreed within 0.13 meV per atom in nine of ten, but about one magnetic run in fifty ended in another state."}, "notes": ["A learned potential took the relaxation's first steps, and DFT finished it. No distortion of lower symmetry was looked for, except any that an order of spins or orbitals brings, so the crystal may be unstable against one.", "The values with spin–orbit coupling rest on a further run, with no atom moved. All the others leave it out.", "The hull is built from a list of measured and predicted phases of these elements, in the same method. Most of those were relaxed by a learned potential and then loosely by DFT, which in a few left the potential's cell as it was.", "In our tests the cohesive energies of 22 transition metals missed by 0.4 eV per atom on average, and a compound carries its elements' errors in proportion.", "The states at the Fermi level are averaged over about 0.1 eV.", "The formation energy is relative to hcp Y (ferromagnetic in r²SCAN, unlike the real metal; the moments lower that metal by about 40 meV per Y atom), fcc Pt, fcc Au and hcp Zn.", "Our list of phases has no other structure of this formula, so none was compared."], "values": {"formation_energy_eV_per_atom": -0.841, "energy_above_hull_meV_per_atom": 71, "cohesive_energy_eV_per_atom": 4.51, "band_gap_eV": 0.0, "states_at_fermi_level_per_eV_per_atom": 0.46, "unenhanced_sommerfeld_coefficient_mJ_per_K2_per_mol_of_atoms": 1.09, "density_g_per_cm3": 11.65, "volume_Å3_per_atom": 19.47, "magnetic_order": "none", "formation_energy_with_spin_orbit_eV_per_atom": -0.832, "band_gap_with_spin_orbit_eV": 0.0, "states_at_fermi_level_with_spin_orbit_per_eV_per_atom": 0.47, "dimensions_of_bonding": 3, "is_polar": true, "nearest_neighbours_Å": {"Pt–Zn": 2.59, "Au–Zn": 2.75, "Y–Pt": 2.96}, "neighbours": {"Y": "4 Pt (1 at 2.96 and 3 at 3.03 Å), 4 Au (1 at 2.99 and 3 at 3.01 Å) and 3 Zn at 3.24 Å", "Pt": "3 Zn at 2.59 Å, 3 Au at 2.91 Å and 4 Y (1 at 2.96 and 3 at 3.03 Å)", "Au": "3 Zn at 2.75 Å, 3 Pt at 2.91 Å and 4 Y (1 at 2.99 and 3 at 3.01 Å)", "Zn": "3 Pt at 2.59 Å, 3 Au at 2.75 Å and 3 Y at 3.24 Å"}, "lowest_mixture_of_other_formulas": [{"formula": "YAu2", "space_group": "I4/mmm", "share_of_atoms": 0.375, "formation_energy_eV_per_atom": -0.919, "structure_is_from": "the Materials Project"}, {"formula": "Y2Pt4Zn3", "space_group": "Cmce", "share_of_atoms": 0.375, "formation_energy_eV_per_atom": -0.977, "structure_is_from": "OQMD"}, {"formula": "YPt2Zn3", "space_group": "P6/mmm", "share_of_atoms": 0.25, "formation_energy_eV_per_atom": -0.805, "structure_is_from": "OQMD"}], "energy_above_that_mixture_meV_per_atom": 71}, "structure": {"cell": {"a": 4.436, "c": 13.709}, "sites": [["Y", "3a", 0, 0, 0], ["Pt", "3a", 0, 0, 0.2159], ["Au", "3a", 0, 0, 0.7822], ["Zn", "3a", 0, 0, 0.5219]], "relaxed_in": "r²SCAN", "before_relaxation": {"source": "a calculated one from the Alexandria database", "space_group": "R3m", "cell": {"a": 4.501, "c": 13.586}, "sites": [["Y", "3a", 0, 0, 0], ["Pt", "3a", 0, 0, 0.2181], ["Au", "3a", 0, 0, 0.7797], ["Zn", "3a", 0, 0, 0.5223]]}}, "notes_on_the_results": {"notes": ["No lower state came from starting with parallel or opposed spins."]}, "run_times": {"relaxation_and_ground_state": ["The learned potential PET-MAD, first guess at the structure, which DFT may not use (4 atoms): 12 s on 4 vCPUs (Intel Xeon).", "r²SCAN single point, 8 runs: from 6 s (4 atoms, 448 k-points, light settings) to 23 s (8 atoms, 224 k-points, spin-polarised, light settings) on 4 vCPUs (AMD EPYC), summing to 86 s.", "r²SCAN single point (8 atoms, 256 k-points, spin-polarised, light settings): 9 s on 16 vCPUs (AMD EPYC).", "r²SCAN relaxation (4 atoms, 675 k-points, 5 steps): 14 s on 4 vCPUs (AMD EPYC).", "r²SCAN relaxation (4 atoms, 2,700 k-points, 6 steps): 21 s on 16 vCPUs (AMD EPYC).", "r²SCAN single point with band energies (4 atoms, 675 k-points, bands at 292 k-points): 20 s on 4 vCPUs (AMD EPYC).", "r²SCAN single point with density of states (4 atoms, 2,000 k-points): 17 s on 4 vCPUs (AMD EPYC).", "r²SCAN+SOC single point with density of states (4 atoms, 2,000 k-points): 14 s on 16 vCPUs (AMD EPYC).", "Together these used 22 vCPU-minutes."]}}